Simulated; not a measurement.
{"material": "Hf0.5Zr0.5O2 with Ca on 3.12% of the cation sites and compensating vacancies on 1.56% of the O sites, as a (111) film at -1% biaxial strain", "series": ["Hf0.5Zr0.5O2 with 1 X on cation sites and 1 anion vacancy, in a cell of 32 formula units, as a (111) film at -1% strain: the element X changes", "Hf0.5Zr0.5O2 with 1 Ca on cation sites and 1 anion vacancy, in a cell of 32 formula units, as a (111) film: the strain changes", "Fluorite oxides with 1 Ca on cation sites and 1 anion vacancy, in a cell of 32 formula units, as a (111) film at -1% strain: the host changes"], "method": "Plane-wave PAW DFT in our DFT code, with static nuclei, in a neutral periodic cell of 32 formula units, Zr16Hf15CaO63. Structures were searched with the learned potential PET-MAD, which also proposed the steps, and relaxed on r²SCAN+rVV10's forces at the k-point (¼, ¼, ¼). Values in r²SCAN, PBEsol and LDA are each relaxed again in that functional, on its own lattice, and HSE06's are single points on the r²SCAN+rVV10 structures. Energies, gaps and charges are taken on four k-points that include Γ, after a search for lower electronic states, which also tries spin in the main method, and in the others if the gap is narrow. A gap is between the last filled and the first empty level there, a defect's included. The smooth cutoff is centred at 570 eV, or 510 eV in HSE06. The film is a bulk cell with no surfaces, whose plane is held at this strain from the same composition's stress-free polar phase (positive is tensile). It can stretch and shear out of that plane. The polar phase's long axis is a, its polar and spacer layers alternate along b, and its polar axis is c. Space groups are those of the pure oxides. The starting state was tested for a plateau by relaxing its atoms further, towards 0.001 eV/Å, and then its cell if they moved, and any fall of over 0.5 meV per formula unit was kept. The reversed states and any minimum on a route weren't tested so. The cations are in one fixed quasi-random arrangement. Coordinations are Hoppe's effective ones, with their weighted bond lengths. The dopants' and vacancies' sites aren't searched again in the reversed state, so it can differ in energy. Uniform reversal is a climbing elastic band on which the rows of anions along c are held in step, as is the ions' net shift along a and b. The atoms are otherwise free. A barrier is its top over the starting state. That top wasn't tested for a second unstable direction, so a lower way may lie beside it. The polarisation is half the charge that a reversal moves along c, by Berry phases. Those phases, and the images' and the reversed state's energies, are at (¼, ¼, ¼). The steepest slope is the field along c at which the band's own path would run downhill throughout. Nothing is relaxed in a field, so it only estimates the intrinsic coercive field. Real films switch by nuclei and moving walls, at lower fields. The free path holds no atoms, and its barrier depends on the cell's size. It was searched with PET-MAD, on which its way between the saddles rests. The other methods have only the saddle that is highest in the main one.", "known_errors": ["The checks against measurements give mean differences, for r²SCAN+rVV10 unless another method is named. Our marks were set beforehand. A value's is in brackets, and changes between compositions or stresses have to be within 50% of their size, with 80% going the right way.", "The polarisation by the tetragonal route, against spontaneous ones inferred from Y-doped HfO2 films: 12% off on 3 values (mark 20%). This met our marks.", "That polarisation, against √3 times the remanent one of (111) HfO2 films with Ce, Y or Zr: 2.1 times as large on 5 values (mark 20%); the changes are 46% off; 2 of 2 go the right way. This missed our marks. A remanent value counts only the part of a film that is polar and switches.", "The steepest slope of a uniform reversal's energy against its polarisation, on the route where it's least, against the coercive fields along c of (111) HfO2 films with Ce, Y or Zr: 7.7 times as large on 5 values (mark 50%). This missed our marks. Films switch by nuclei and moving walls.", "Barriers have no measured values. Other dopants weren't checked, nor the effects of vacancies or strain.", "VASP's r²SCAN+rVV10 differs by 4% on 22 barriers (of 74 meV per formula unit on average).", "In undoped crystals, on 24 barriers (of 106 meV per formula unit on average), the differences from the RPA are 5% for r²SCAN+rVV10, 7% for r²SCAN, 5% for PBEsol, 9% for LDA and 12% for HSE06.", "The free path is searched twice, the second time harder, and the lower sound one is kept. ", "Our DFT code warns that the Berry phases' mesh is coarse, but 2×2×4 k-points changed 15 polarisations by 0.3% at most.", "Another quasi-random arrangement of the dopants changed 48 uniform barriers by 11% on average, and 37 meV per formula unit at most."], "starting_state": {"r²SCAN+rVV10": {"a_b_c_A": [5.229, 5.031, 5.068], "angles_deg": [89.2, 89.3, 89.3], "volume_per_cation_site_A3": 33.32, "by_element": {"Ca": {"coordination": 5.9, "bond_A": 2.289, "bader_charge_e": 1.58}, "Hf": {"coordination": 6.7, "bond_A": 2.122, "bader_charge_e": 2.73}, "Zr": {"coordination": 6.7, "bond_A": 2.137, "bader_charge_e": 2.69}, "O": {"coordination": 3.4, "bond_A": 2.131, "bader_charge_e": -1.36}}, "mean_anion_shifts_from_fluorite_A": {"tetragonal_along_a": 0.34, "polar_along_c": 0.28, "antipolar_along_c": 0.276}, "mean_stress_in_the_plane_GPa": -3.7}, "gap_eV": {"r²SCAN+rVV10": 3.99, "HSE06": 5.14}}, "uniform_reversal": {"by the tetragonal structure": {"motion": "The threefold oxygens go back through their fluorite sites, and the same layers end polar.", "barrier_meV_per_formula_unit": {"r²SCAN+rVV10": 53.0, "r²SCAN": 52.2, "PBEsol": 50.2, "LDA": 47.2, "HSE06": 48.6}, "polarisation_uC_per_cm2": {"r²SCAN+rVV10": 50.7, "r²SCAN": 49.1, "PBEsol": 51.3, "LDA": 53.0}, "steepest_slope_as_a_field_there_and_back_MV_per_cm": {"r²SCAN+rVV10": [10.4, 9.4], "r²SCAN": [10.0, 8.9], "PBEsol": [10.3, 9.1], "LDA": [9.3, 8.9]}, "reversed_state's_energy_meV_per_formula_unit": {"r²SCAN+rVV10": 21.2, "r²SCAN": 20.5, "PBEsol": 19.3, "LDA": 19.9}, "r²SCAN+rVV10": {"band": "It began as a straight one by the undistorted tetragonal structure, since a band by way of the relaxed tetragonal minimum was higher.", "polarisation_normal_to_the_film_uC_per_cm2": 29.9, "anions'_mean_travel_against_the_cations_A": 0.544, "effective_charge_of_an_anion_over_that_travel_e": -1.97, "images": {"charge_switched_uC_per_cm2": [0.0, 6.4, 13.3, 21.6, 33.0, 40.3, 50.4, 63.8, 75.3, 81.4, 88.3, 95.0, 101.4], "energy_meV_per_formula_unit": [0.0, 5.9, 20.0, 35.4, 42.5, 40.4, 37.7, 46.0, 52.9, 50.2, 39.9, 27.2, 21.2], "largest_force_left_eV_per_A": 0.04}}, "top": {"r²SCAN+rVV10": {"a_b_c_A": [5.213, 5.05, 5.072], "angles_deg": [88.9, 89.4, 89.2], "volume_per_cation_site_A3": 33.38, "by_element": {"Ca": {"coordination": 6.5, "bond_A": 2.29, "bader_charge_e": 1.57}, "Hf": {"coordination": 6.4, "bond_A": 2.118, "bader_charge_e": 2.73}, "Zr": {"coordination": 6.4, "bond_A": 2.134, "bader_charge_e": 2.69}, "O": {"coordination": 3.3, "bond_A": 2.129, "bader_charge_e": -1.36}}, "mean_anion_shifts_from_fluorite_A": {"tetragonal_along_a": 0.283, "polar_along_c": -0.116, "antipolar_along_c": -0.092}, "mean_stress_in_the_plane_GPa": -3.7}, "gap_eV": {"r²SCAN+rVV10": 4.29, "HSE06": 5.42}}}, "with the layers changing roles": {"motion": "The spacer layers turn polar as the polar ones turn into spacers. Halfway is the Pbcn structure, or the tetragonal one where the antipolar shift vanishes.", "barrier_meV_per_formula_unit": {"r²SCAN+rVV10": 53.8, "r²SCAN": 51.7, "PBEsol": 51.9, "LDA": 51.0, "HSE06": 49.3}, "polarisation_uC_per_cm2": {"r²SCAN+rVV10": 51.1, "r²SCAN": 49.0, "PBEsol": 51.3, "LDA": 53.4}, "steepest_slope_as_a_field_there_and_back_MV_per_cm": {"r²SCAN+rVV10": [10.2, 9.0], "r²SCAN": [9.7, 8.6], "PBEsol": [10.0, 8.6], "LDA": [9.3, 8.4]}, "reversed_state's_energy_meV_per_formula_unit": {"r²SCAN+rVV10": 21.6, "r²SCAN": 20.4, "PBEsol": 21.9, "LDA": 24.2}, "antipolar_shift_near_halfway_A": {"r²SCAN+rVV10": 0.02, "r²SCAN": 0.04, "PBEsol": 0.02, "LDA": 0.02}, "r²SCAN+rVV10": {"polarisation_normal_to_the_film_uC_per_cm2": 30.1, "anions'_mean_travel_against_the_cations_A": 0.549, "effective_charge_of_an_anion_over_that_travel_e": -1.97, "images": {"charge_switched_uC_per_cm2": [0.0, 7.8, 15.5, 23.1, 29.8, 34.4, 46.2, 59.1, 67.8, 74.8, 85.7, 94.3, 102.1], "energy_meV_per_formula_unit": [0.0, 8.2, 24.1, 36.5, 41.4, 41.9, 38.0, 43.1, 50.9, 53.8, 44.6, 29.1, 21.6], "largest_force_left_eV_per_A": 0.04}}, "top": {"r²SCAN+rVV10": {"a_b_c_A": [5.226, 5.054, 5.081], "angles_deg": [88.8, 89.2, 89.1], "volume_per_cation_site_A3": 33.53, "by_element": {"Ca": {"coordination": 6.4, "bond_A": 2.307, "bader_charge_e": 1.58}, "Hf": {"coordination": 6.3, "bond_A": 2.113, "bader_charge_e": 2.73}, "Zr": {"coordination": 6.3, "bond_A": 2.134, "bader_charge_e": 2.69}, "O": {"coordination": 3.2, "bond_A": 2.127, "bader_charge_e": -1.36}}, "mean_anion_shifts_from_fluorite_A": {"tetragonal_along_a": 0.293, "polar_along_c": -0.113, "antipolar_along_c": 0.111}, "mean_stress_in_the_plane_GPa": -2.9}, "gap_eV": {"r²SCAN+rVV10": 4.27, "HSE06": 5.4}}}, "across the cation planes": {"motion": "The threefold oxygens go on through a plane of cations, by the Pbcm structure. That moves charge the opposite way to the other two routes.", "barrier_meV_per_formula_unit": {"r²SCAN+rVV10": 146.3, "r²SCAN": 157.6, "PBEsol": 147.4, "LDA": 147.8, "HSE06": 175.6}, "polarisation_uC_per_cm2": {"r²SCAN+rVV10": 65.0, "r²SCAN": 66.2, "PBEsol": 64.9, "LDA": 65.0}, "steepest_slope_as_a_field_there_and_back_MV_per_cm": {"r²SCAN+rVV10": [15.9, 16.3], "r²SCAN": [17.3, 17.5], "PBEsol": [18.3, 17.5], "LDA": [16.9, 17.3]}, "reversed_state's_energy_meV_per_formula_unit": {"r²SCAN+rVV10": 1.2, "r²SCAN": 1.4, "PBEsol": 1.1, "LDA": 0.9}, "r²SCAN+rVV10": {"polarisation_normal_to_the_film_uC_per_cm2": 38.3, "anions'_mean_travel_against_the_cations_A": 0.683, "effective_charge_of_an_anion_over_that_travel_e": -2.01, "images": {"charge_switched_uC_per_cm2": [0.0, 7.1, 16.9, 30.6, 47.3, 65.8, 83.5, 99.5, 112.9, 122.8, 130.1], "energy_meV_per_formula_unit": [0.0, 7.1, 31.7, 75.7, 124.2, 146.1, 126.0, 79.5, 34.7, 8.6, 1.2], "largest_force_left_eV_per_A": 0.04}}, "top": {"r²SCAN+rVV10": {"a_b_c_A": [5.265, 4.981, 4.991], "angles_deg": [90.6, 89.7, 89.4], "volume_per_cation_site_A3": 32.72, "by_element": {"Ca": {"coordination": 5.4, "bond_A": 2.273, "bader_charge_e": 1.57}, "Hf": {"coordination": 6.0, "bond_A": 2.105, "bader_charge_e": 2.71}, "Zr": {"coordination": 6.0, "bond_A": 2.118, "bader_charge_e": 2.67}, "O": {"coordination": 3.0, "bond_A": 2.102, "bader_charge_e": -1.35}}, "mean_anion_shifts_from_fluorite_A": {"tetragonal_along_a": 0.362, "polar_along_c": 0.616, "antipolar_along_c": 0.615}, "mean_stress_in_the_plane_GPa": -2.1}, "gap_eV": {"r²SCAN+rVV10": 3.69, "HSE06": 4.78}}}}, "easiest_uniform_route": {"r²SCAN+rVV10": "by the tetragonal structure or with the layers changing roles (within 2 meV)", "r²SCAN": "with the layers changing roles or by the tetragonal structure (within 2 meV)", "PBEsol": "by the tetragonal structure or with the layers changing roles (within 2 meV)", "LDA": "by the tetragonal structure", "HSE06": "by the tetragonal structure or with the layers changing roles (within 2 meV)"}, "lowest_free_path_found": {"search": "PET-MAD relaxed 14 paths, towards 3 reversed states. The one that was kept, by its r²SCAN+rVV10 top, began as the route across the cation planes, taken by single rows of oxygen. It has 7 high summits in PET-MAD, of which r²SCAN+rVV10 refined 1.", "barrier_meV_per_formula_unit": {"r²SCAN+rVV10": 40.9, "r²SCAN": 40.4, "PBEsol": 37.5, "LDA": 40.6, "HSE06": 41.0}, "PET-MAD": {"deepest_well_on_the_way_under_both_polar_states_meV_per_formula_unit": 14}, "r²SCAN+rVV10": {"barrier_eV_per_cell": 1.31, "barrier_over_the_lowest_uniform_one": 0.77, "rows_of_oxygen_at_the_top": {"under a fifth of the way": 5, "on their way": 3, "over four fifths of the way": 0}}, "top": {"r²SCAN+rVV10": {"a_b_c_A": [5.203, 5.054, 5.119], "angles_deg": [88.4, 89.0, 89.3], "volume_per_cation_site_A3": 33.63, "by_element": {"Ca": {"coordination": 6.1, "bond_A": 2.309, "bader_charge_e": 1.58}, "Hf": {"coordination": 6.5, "bond_A": 2.122, "bader_charge_e": 2.72}, "Zr": {"coordination": 6.6, "bond_A": 2.14, "bader_charge_e": 2.68}, "O": {"coordination": 3.3, "bond_A": 2.131, "bader_charge_e": -1.35}}, "mean_anion_shifts_from_fluorite_A": {"tetragonal_along_a": 0.326, "polar_along_c": 0.406, "antipolar_along_c": 0.405}, "mean_stress_in_the_plane_GPa": -1.0}, "gap_eV": {"r²SCAN+rVV10": 4.09, "HSE06": 5.23}}}, "changes": {"from": "Hf0.5Zr0.5O2 with Ca on 3.12% of the cation sites and compensating vacancies on 1.56% of the O sites, as a (111) film at 0% biaxial strain", "the barrier to uniform reversal by the tetragonal structure, in meV per formula unit": {"r²SCAN+rVV10": 3.5, "r²SCAN": 3.2, "PBEsol": 3.0, "LDA": 3.2, "HSE06": 1.1, "methods_agree_on_the_sign": "too close to tell"}, "the barrier to uniform reversal with the layers changing roles, in meV per formula unit": {"r²SCAN+rVV10": -1.1, "r²SCAN": -2.3, "PBEsol": -1.2, "LDA": 0.0, "HSE06": -3.6, "methods_agree_on_the_sign": "too close to tell"}, "the barrier to uniform reversal across the cation planes, in meV per formula unit": {"r²SCAN+rVV10": -5.3, "r²SCAN": -4.8, "PBEsol": -5.3, "LDA": -5.3, "HSE06": -3.1, "methods_agree_on_the_sign": "yes"}, "the barrier on the lowest free path found, in meV per formula unit": {"r²SCAN+rVV10": -3.4, "r²SCAN": -4.2, "PBEsol": -4.8, "LDA": 3.1, "HSE06": -2.0, "methods_agree_on_the_sign": "no", "note": "The two paths lead to different reversed states, by different routes, which the methods can rank differently."}, "the polarisation that reverses by the tetragonal structure, in μC/cm²": {"r²SCAN+rVV10": 1.9, "r²SCAN": 1.8, "PBEsol": 1.7, "LDA": 1.7, "methods_agree_on_the_sign": "yes"}, "the polarisation that reverses across the cation planes, in μC/cm²": {"r²SCAN+rVV10": -1.0, "r²SCAN": -0.9, "PBEsol": -0.8, "LDA": -0.8, "methods_agree_on_the_sign": "yes"}}, "r²SCAN+rVV10_structure_at_the_top_by_the_tetragonal_structure": {"cell_A": [[10.426, 0.111, 0.078], [0.025, 10.1, 0.078], [0.025, 0.111, 10.144]], "fractional_positions": {"Ca": "0.9988 0.0051 0.0262", "Hf": "0.9961 0.0041 0.5263; 0.0088 0.2449 0.7777; 0.9939 0.4936 0.5152; 0.0049 0.7480 0.2754; 0.2409 0.2496 0.5273; 0.2488 0.7556 0.5262; 0.5038 0.2443 0.2770; 0.5096 0.2535 0.7766; 0.4893 0.5096 0.0317; 0.4885 0.5019 0.5229; 0.5068 0.7446 0.2812; 0.7474 0.0167 0.7658; 0.7415 0.2424 0.0275; 0.7470 0.2536 0.5217; 0.7385 0.7437 0.0339", "Zr": "0.0029 0.2411 0.2714; 0.9917 0.5067 0.0260; 0.0196 0.7332 0.7608; 0.2521 0.0018 0.2730; 0.2595 0.0110 0.7835; 0.2419 0.2502 0.0264; 0.2542 0.5072 0.2791; 0.2665 0.5091 0.7828; 0.2374 0.7517 0.0305; 0.4930 0.0074 0.0285; 0.4877 0.0075 0.5259; 0.5142 0.7503 0.7745; 0.7575 0.0019 0.2731; 0.7545 0.5023 0.2771; 0.7620 0.5078 0.7768; 0.7546 0.7543 0.5275", "O": "0.1450 0.1260 0.1553; 0.1019 0.1218 0.4021; 0.1452 0.1125 0.6460; 0.1186 0.1288 0.8945; 0.0825 0.3619 0.1272; 0.1533 0.3693 0.3836; 0.0845 0.3550 0.6256; 0.1657 0.3668 0.8757; 0.1387 0.6144 0.1476; 0.1036 0.6224 0.4000; 0.1529 0.6192 0.6496; 0.1138 0.6176 0.8993; 0.1033 0.8598 0.1478; 0.1569 0.8689 0.3882; 0.0954 0.8599 0.6259; 0.1445 0.8673 0.8801; 0.3932 0.1398 0.1480; 0.3506 0.1336 0.3976; 0.3943 0.1411 0.6486; 0.3615 0.1413 0.8984; 0.3327 0.3998 0.1256; 0.4070 0.3873 0.3796; 0.3346 0.3940 0.6275; 0.4203 0.3981 0.8791; 0.3903 0.6420 0.1512; 0.3536 0.6337 0.3991; 0.4049 0.6384 0.6471; 0.3612 0.6427 0.9000; 0.3388 0.8982 0.1221; 0.4075 0.8851 0.3832; 0.3421 0.8915 0.6330; 0.4181 0.8963 0.8755; 0.6389 0.1118 0.1473; 0.6028 0.1144 0.3967; 0.6419 0.1313 0.6458; 0.6065 0.1198 0.8966; 0.5823 0.3556 0.1249; 0.6549 0.3584 0.3771; 0.5892 0.3721 0.6311; 0.6704 0.3584 0.8741; 0.6362 0.6116 0.1507; 0.6040 0.6134 0.3998; 0.6547 0.6311 0.6514; 0.6105 0.6183 0.9015; 0.5857 0.8562 0.1292; 0.6597 0.8569 0.3790; 0.6013 0.8798 0.6361; 0.6831 0.8668 0.8828; 0.8804 0.1440 0.1538; 0.8519 0.1240 0.4028; 0.8952 0.1349 0.6456; 0.8552 0.1276 0.8904; 0.8294 0.3974 0.1183; 0.9023 0.3797 0.3801; 0.8353 0.3926 0.6246; 0.9190 0.3983 0.8718; 0.8905 0.6340 0.1518; 0.8526 0.6267 0.4001; 0.9054 0.6260 0.6428; 0.8639 0.6560 0.8949; 0.8388 0.8825 0.1273; 0.9063 0.8808 0.3899; 0.8548 0.8820 0.6551"}}, "run_times": ["tighter r²SCAN+rVV10 relaxations of the phases in our DFT code, 6 runs (95 atoms): 55 to 495 s each on 8 vCPUs (AMD EPYC, Intel Xeon).", "one route's r²SCAN+rVV10 relaxations and elastic bands in our DFT code, with starts and steps from PET-MAD, 4 runs (95 atoms): 816 to 1,461 s each on 8 vCPUs (AMD EPYC, AMD EPYC 9755, Intel Xeon).", "a search for paths with PET-MAD, and its r²SCAN+rVV10 saddles in our DFT code, 2 runs (95 atoms): 914 to 1,086 s each on 16 vCPUs (AMD EPYC, Intel Xeon).", "r²SCAN+rVV10 single points in our DFT code, with a search for lower electronic states and Bader charges (95 atoms): 1,727 s on 8 vCPUs (Intel Xeon).", "the phases, bands and saddle relaxed again in r²SCAN, in our DFT code, with steps from PET-MAD (95 atoms): 2,457 s on 8 vCPUs (Intel Xeon).", "tighter r²SCAN relaxations of the phases in our DFT code (95 atoms): 340 s on 8 vCPUs (AMD EPYC 9755).", "r²SCAN single points in our DFT code, with a search for lower electronic states (95 atoms): 1,046 s on 8 vCPUs (AMD EPYC 9755).", "the phases, bands and saddle relaxed again in PBEsol, in our DFT code, with steps from PET-MAD (95 atoms): 1,993 s on 8 vCPUs (Intel Xeon).", "tighter PBEsol relaxations of the phases in our DFT code (95 atoms): 252 s on 8 vCPUs (AMD EPYC 9755).", "PBEsol single points in our DFT code, with a search for lower electronic states (95 atoms): 281 s on 8 vCPUs (AMD EPYC 9755).", "the phases, bands and saddle relaxed again in LDA, in our DFT code, with steps from PET-MAD (95 atoms): 1,867 s on 8 vCPUs (Intel Xeon).", "tighter LDA relaxations of the phases in our DFT code (95 atoms): 177 s on 8 vCPUs (AMD EPYC 9755).", "LDA single points in our DFT code, with a search for lower electronic states (95 atoms): 189 s on 8 vCPUs (AMD EPYC 9755).", "HSE06 single points in our DFT code, with a search for lower electronic states (95 atoms): 73 s on one H100.", "r²SCAN+rVV10 single points in our DFT code, with a search for lower electronic states and Berry phases (95 atoms): 1,956 s on 8 vCPUs (AMD EPYC).", "r²SCAN single points in our DFT code, with a search for lower electronic states and Berry phases (95 atoms): 2,678 s on 8 vCPUs (AMD EPYC 9755).", "PBEsol single points in our DFT code, with a search for lower electronic states and Berry phases (95 atoms): 780 s on 8 vCPUs (AMD EPYC 9755).", "LDA single points in our DFT code, with a search for lower electronic states and Berry phases (95 atoms): 673 s on 8 vCPUs (AMD EPYC 9755)."]}